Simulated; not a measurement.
{"formula": "Sc4OsCd3", "space_group": "P4/mmm", "property": "plasma frequency and Fermi velocity", "method": {"name": "r²SCAN", "program": "The DFT code and BoltzTraP2 26.3.1", "known_error": "In our tests on 28 metals, its plasma frequencies missed the measured ones by 13% in the median and were mostly too high, most of all in the magnets Fe and FeSn, at 1.7 and 2.6 times the measured."}, "notes": ["BoltzTraP2 interpolated the bands from 330 irreducible k-points. The sums over the Fermi surface are at 300 K, without spin–orbit coupling. The plasma frequency is Drude's, unscreened. All electrons are taken to have one mean free path λ, which isn't calculated. Correlations that make electrons heavier are left out."], "values": {"plasma_frequency_eV": 4.2, "rms_fermi_velocity_1e5_m_per_s": 4.47, "resistivity_times_mean_free_path_1e-16_ohm_m2": 13.7, "lowest_plasma_frequency_eV": 4.17, "highest_plasma_frequency_eV": 4.26, "resistivity_times_mean_free_path_along_best_axis_1e-16_ohm_m2": 12.5, "resistivity_times_mean_free_path_along_worst_axis_1e-16_ohm_m2": 14.4}, "structure": {"cell": {"a": 3.3, "c": 15.024}, "sites": [["Sc", "2g", 0, 0, 0.1004], ["Sc", "2g", 0, 0, 0.3666], ["Os", "1c", 0.5, 0.5, 0], ["Cd", "1d", 0.5, 0.5, 0.5], ["Cd", "2h", 0.5, 0.5, 0.2357]], "relaxed_in": "r²SCAN", "starting_structure": "a calculated one from the Alexandria database"}, "ground_state": {"method": "r²SCAN", "program": "dft", "energy_above_hull_meV_per_atom": 8, "magnetic_order": "none"}, "notes_on_the_results": {"notes": ["The plasma frequency is 4.17 eV in the ab plane and 4.26 along c, with a root mean square of 4.20. On their own k-mesh, these sums have 0.69 states per eV and atom at the Fermi level.", "The resistivity times λ is 14.4 × 10⁻¹⁶ Ω m² in the ab plane and 12.5 along c, with a harmonic mean of 13.7."]}, "run_times": {"this_property": ["r²SCAN single point with band energies, 2 runs (8 atoms, 288 k-points): 10 s (bands at 63 k-points) and 13 s (bands at 128 k-points) on 4 vCPUs (AMD EPYC).", "r²SCAN single point with band energies, 3 runs (8 atoms, 288 k-points): from 7 s (bands at 330 k-points) to 13 s (bands at 320 k-points) on 16 vCPUs (AMD EPYC), summing to 29 s.", "BoltzTraP2, band interpolation and Boltzmann transport, 3 runs (8 atoms, 6 bands): from 6 s (63 irreducible k-points) to 8 s (330 irreducible k-points) on 4 vCPUs (Intel Xeon), summing to 21 s.", "Together these used 11 vCPU-minutes."]}}